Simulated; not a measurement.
{"formula": "Dy", "space_group": "P6_3/mmc", "property": "relaxed structure and ground state", "method": {"name": "PBE+D3", "program": "our DFT code", "in_general": "The crystal is relaxed with density functional theory in our DFT code, a plane-wave PAW code, using PBE+D3, with spin. That is PBE, a GGA functional, with the D3(BJ) correction for dispersion forces. DFT starts from a learned potential's guess (PET-MAD or PET-OMat) where that lies near the starting structure, and from the starting structure too where the guess goes far. A few collinear magnetic orders are tried wherever a moment survives, and the relaxation keeps the starting symmetry unless such an order lowers it. All this is at 0 K, for perfectly ordered crystals, without zero-point energy, spin–orbit coupling or a Hubbard U.", "caveats": ["Holding 4f in the core can leave false steps in formation energy against La and Lu, which keep it in the valence. We haven't measured them in PBE+D3. A frozen 4f shell overstates the lanthanides' contraction. In our r²SCAN tests against measured cells, insulators' volumes were typically 2% too large with Pr or Nd and 1 to 2% too small with Dy to Tm, against 0.5% too large with Y, La or Lu.", "Our PAW files hold the 4f electrons of Dy in the core, as those of a trivalent ion, so its 4f moments and levels are left out unless a method treats that shell by name."]}, "notes": ["Dy is calculated as trivalent, with its 4f electrons held in the core, so their moment and levels are left out. Its PAW file is pslibrary's, regenerated by Quantum ESPRESSO 7.5's atomic code with an added f projector that was set by agreement with VASP.", "Holding 4f in the core can leave false steps in formation energy against La and Lu, which keep it in the valence. We haven't measured them in PBE+D3. A frozen 4f shell overstates the lanthanides' contraction. In our r²SCAN tests against measured cells, insulators' volumes were typically 2% too large with Pr or Nd and 1 to 2% too small with Dy to Tm, against 0.5% too large with Y, La or Lu."], "structure": {"cell": {"a": 3.551, "c": 5.549}, "sites": [["Dy", "2c", "1/3", "2/3", 0.25]], "relaxed_in": "PBE+D3", "starting_structure": "a measured one from the Crystallography Open Database", "before_relaxation": {"space_group": "P6_3/mmc", "cell": {"a": 3.59, "c": 5.647}, "sites": [["Dy", "2c", "1/3", "2/3", 0.25]]}}, "values": {"volume_Å3_per_atom": 30.3, "density_g_per_cm3": 8.91, "formation_energy_eV_per_atom": 0.0, "band_gap_eV": 0.0, "magnetic_order_without_4f_moments": "none"}, "measured": ["Measured at an unlisted temperature: a = 3.590 Å and c = 5.647 Å (Spedding et al., Acta Crystallographica, 1956; COD 9010993). The relaxed volume is 3.9% smaller."], "notes_on_the_results": {"notes": ["Relaxed Dy: space group P6_3/mmc, 2 atoms in the primitive cell, 30.30 Å³ per atom, 8.91 g/cm³", "Neighbours: Dy has 12 Dy (6 at 3.45 and 6 at 3.55 Å) [anticuboctahedron].", "Formation energy: 0.000 eV per atom, from hcp Dy (space group P6_3/mmc).", "Magnetism: no moments. No lower state came from starting with parallel or opposed spins. Dy's 4f moment is left out, since its 4f electrons are held in the core.", "Band gap (PBE+D3): none, so it is a metal. The density of states at the Fermi level, averaged over about 0.1 eV, is 1.78 per eV per atom."]}, "run_times": {"this_calculation": ["Our DFT code, PBE+D3 single point, 6 runs: from 1 s (2 atoms, 196 k-points, spin-polarised) to 21 s (4 atoms, 576 k-points, spin-polarised, light settings) on 4 vCPUs (AMD EPYC), summing to 47 s.", "Our DFT code, PBE+D3 relaxation, 2 runs (2 atoms): 6 s (1,764 k-points, 5 steps) and 15 s (4,332 k-points, 4 steps) on 4 vCPUs (AMD EPYC).", "Our DFT code, PBE+D3 single point with band energies (2 atoms, 847 k-points, bands at 300 k-points): 2 s on 4 vCPUs (AMD EPYC).", "s-dftd3, D3 dispersion energies at several volumes (2 atoms): 1 s on 4 vCPUs (AMD EPYC).", "Together these used 4.7 vCPU-minutes."]}}